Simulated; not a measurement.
{"formula": "CdFeTeO6", "space_group": "P4_2nm", "property": "orbital make-up of the electronic states", "method": {"name": "r²SCAN+U (U = 2.5 eV on Fe), with Löwdin's projections of the states", "program": "our DFT code", "known_error": "In our tests on eleven compounds of Cr to Ni, VASP's U, which acts on other orbitals than our DFT code's, gave the d states 1 to 9 points more of the valence edge, in one made the lowest empty state another band's, and moved the d states' centre up by up to 0.4 eV and the anion's p down by up to 0.6 in the five where those were compared, while another choice of orbitals often changes a share by 10 to 60% of itself."}, "notes": ["Our DFT code projects the states on free atoms' orbitals, made orthogonal by Löwdin's method, and our own script averages over energy, so counts and shares are approximate.", "A shell's centre is the mean energy of the middle 80% of its filled states, over all its element's atoms, and its marks are the means around their 10% and 90% points. Its count includes its share of the bonds, so a formally empty shell has one too.", "What a shell has below the lowest energy that is counted, as in the 2s bands of N, O and F, is left out, so its count can be short.", "In our tests against measurement (in arXiv:1505.05245 and arXiv:2007.11150), r²SCAN put the d states of Zn and Cd 1.6 to 3.2 eV too high.", "Energies are from the Fermi level, and states are counted down to −12 eV, or −17 for Cd 4d and Te 5s. A shell may have gaps between its marks, so its centre is a mean and needn't be a level. Weight in a distant band can pull a mark far out, and the centre too.", "The U lowers the filled states of the shell that it acts on and raises the empty ones, so these figures depend on its size.", "Densities of states are of both spins, and are converged to about 5%, except beside narrow peaks and in dips. Those at the Fermi level are averaged over about 0.1 eV, so beside a steep edge they take in its tail.", "The rest of the states lies in shells that aren't named, such as most elements' outer s, or in no orbital, as between the atoms. Most metals' empty p shells aren't projected on, so their neighbours' counts and shares take in part of that weight.", "These states are calculated without spin–orbit coupling, which would split Te 5p.", "The remaining notes are on the crystal's structure and ground state.", "r²SCAN+U can choose the wrong magnetic order, or give one to a crystal that really has none."], "caution": "The crystal's structure or ground state is in some doubt; see the notes after the results.", "values": {"filled_shells": {"Cd 4d": {"electrons_per_atom": 9.8, "centre_eV": -6.28, "lower_mark_eV": -7.1, "upper_mark_eV": -3.9}, "Fe 3d": {"electrons_per_atom": 5.6, "centre_eV": -5.88, "lower_mark_eV": -7.3, "upper_mark_eV": -2.1}, "Te 5s": {"electrons_per_atom": 0.7, "centre_eV": -9.86, "lower_mark_eV": -10.1, "upper_mark_eV": -7.3}, "Te 5p": {"electrons_per_atom": 1.2, "centre_eV": -5.55, "lower_mark_eV": -7.3, "upper_mark_eV": -2.9}, "O 2p": {"electrons_per_atom": 5.1, "centre_eV": -2.69, "lower_mark_eV": -6.4, "upper_mark_eV": -0.6}}, "states_at_the_fermi_level_per_eV_per_atom": 0.27, "mean_states_per_eV_per_atom_in_ranges_from_the_fermi_level": {"−1.5 to 0 eV": 0.84, "−0.3 to 0 eV": 0.66, "0 to 0.3 eV": 0.24, "0 to 1.5 eV": 0.074}, "shares_at_the_fermi_level_percent": {"O 2p": 89, "Fe 3d": 5, "Cd 4d": 4, "the rest": 1}, "states_at_the_fermi_level_per_eV_per_atom_of_its_element": {"Cd 4d": 0.091, "Fe 3d": 0.12, "Te 5s": 0.0, "Te 5p": 0.008, "O 2p": 0.36}}, "structure": {"cell": {"a": 4.754, "c": 9.417}, "sites": [["Cd", "2a", 0, 0, 0], ["Fe", "2a", 0, 0, 0.3295], ["Te", "2a", 0, 0, 0.6676], ["O", "4c", 0.1743, 0.1743, 0.5018], ["O", "4c", 0.2014, 0.2014, 0.8106], ["O", "4c", 0.2124, 0.2124, 0.1792]], "relaxed_in": "r²SCAN+U (U = 2.5 eV on Fe)", "starting_structure": "a calculated one from the Alexandria database"}, "ground_state": {"method": "r²SCAN+U", "program": "our DFT code", "energy_above_hull_meV_per_atom": 141, "magnetic_order": "antiferromagnetic", "kind_of_order_is_decided_in_this_method": false}, "notes_on_the_results": {"notes": ["Within 1.5 eV of the Fermi level the density of states, per eV and atom and averaged over about 0.1 eV, is highest (1.12) at −1.25 eV. It stays above half of that from −1.93 to −0.12 eV, which reaches beyond those 1.5 eV. Within 1.5 eV of the Fermi level it is lowest (0.000) at +1.40 eV.", "The remaining notes are on the crystal's structure and ground state.", "The magnetic order is undecided, since the lowest states are too close to rank with confidence.", "The electrons with a U may settle in several states, and this is the lowest that a search found in this cell.", "The crystal comes out as a metal with its U, which suits insulators: a U favours moments, and an order of charges or orbitals that would open a gap can be missed."]}, "run_times": {"this_property": ["Our DFT code, r²SCAN+U single point with density of states (36 atoms, 6×6×6 k-mesh, 11×11×11 k-mesh for the density of states, spin-polarised): 6.0 min on 16 vCPUs (Intel Xeon)."]}}